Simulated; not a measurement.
{"material": "P6₃/m Si₃N₄(10-10) on Fm-3m Al(110), which rearranged", "what": "A dielectric film's permittivity, and the inverse capacitance of its ideal interface, calculated in r²SCAN+rVV10", "check_against_measurements": "The interface capacitance from this method failed its check against measurements, so it is only an ideal, abrupt interface's and shouldn't be taken for a real device's. On six measured capacitors it did worse than guessing, being about 60 m²/F too low for two of amorphous Al₂O₃, for which sapphire stood in, and from 7 too low to 9 too high for the others. The permittivities were far better than guessing, but also missed the bars that were set beforehand: the static one through a few crystals with soft modes, and the electronic one narrowly.", "cell": {"method": "Both lattices are from r²SCAN+rVV10 in VASP, and the electrode is strained to fit the film. This is the pair's smallest fit, whose faces needn't be those that would grow. The learned potential PET-MAD, with D3's dispersion, relaxed 32 placings and chose the endings and how the two lie. r²SCAN+rVV10 in our DFT code then relaxed the stack to 0.01 eV/Å, within any symmetry that it nearly had, and with the electrode's last 3 Å held where that potential left it. The DFT runs have no spin. It wasn't searched for unstable modes, and nothing tests whether the two would react.", "film": {"bulk_lattice_lengths_A": [7.597, 7.597, 2.903], "atoms": 56, "thickness_between_outer_atoms_A": 24.7, "plane_at_the_interface_before_relaxing": "1 N and 1 Si"}, "electrode": {"bulk_lattice_lengths_A": [3.978, 3.978, 3.978], "atoms": 14, "thickness_between_outer_atoms_A": 9.6, "plane_at_the_interface_before_relaxing": "2 Al", "strain_in_the_plane": "+3.2% and −4.5%"}, "shortest_distance_across": "2.02 Å, from the electrode's Al to the film's N"}, "warnings": ["Some of these results are doubtful; see the notes after them."], "definitions": "The permittivity is along the film's normal. For a film of thickness t, 1/C per area is t/(ε ε₀) plus this one interface's inverse capacitance, and a capacitor's other interface adds its own. t counts from where the film would begin if all its atoms had the density of its middle, and each Å by which that plane is moved into the film adds 11.29/ε m²/F. A negative value only means that the film acts thinner than t. The added oxide thickness is the same quantity in Å of SiO₂. The electrode's imperfect screening is included. A small part of that, the Fermi level's rise within its bands, was worked out from its levels outside the program. Here t counts from 0.40 Å above the electrode's highest atom. Our DFT code's own output counts t from the input's dielectric_boundary, midway between the two sides, and lacks that small part, so it prints another value.", "with_relaxed_ions": {"method": "r²SCAN+rVV10, on 9×4 k-points with 0.15 eV of Gaussian smearing. A charged sheet over the film draws in 3×10¹² electrons per cm², and the values come from a straight line through the potential's change in the film. The ions relax in its field, at 0 K, with the film free along its normal and in shear but clamped in its plane. Constant forces cancel those that the first relaxation left.", "program": "Our DFT code (PAW, 500 eV)", "known_error": "The permittivity was a median of 4% from measurements at room temperature, on 39 crystals, but four of the five measured above 30 came out 18 to 110% too high. The inverse capacitance failed its check, and in trials on about 40 stacks a thicker film, a tighter relaxation or an electrode's finer k-mesh moved it by up to 0.8 m²/F, but for one that then fell into another structure.", "warnings": ["Some of these results are doubtful; see the notes after them."], "errors_from_the_lines_bend_and_any_leak_alone": {"permittivity": 0.09, "inverse_capacitance_m2_per_F": 0.2}, "static_permittivity": 7.78, "inverse_interface_capacitance_m2_per_F": 0.2, "added_oxide_thickness_A": 0.1, "notes_on_the_results": {"warnings": ["The gate stack's results may be inaccurate because the permittivity varies by 1.1% near the middle of the film. Use a thicker film of one material."]}}, "with_frozen_ions": {"method": "r²SCAN+rVV10, on 9×4 k-points with 0.15 eV of Gaussian smearing. A charged sheet over the film draws in 3×10¹² electrons per cm², and the values come from a straight line through the potential's change in the film. The ions are frozen.", "program": "Our DFT code (PAW, 500 eV)", "known_error": "The permittivity was 5% too high on average, against 36 measured crystals. This inverse capacitance wasn't compared with measurements. A k-mesh twice as fine moved it by up to 0.3 m²/F on ten electrodes. VASP repeated it within 0.5 on five of the six stacks that had a value in both codes.", "errors_from_the_lines_bend_and_any_leak_alone": {"permittivity": 0.02, "inverse_capacitance_m2_per_F": 0.2}, "electronic_permittivity": 4.01, "inverse_interface_capacitance_m2_per_F": 0.5, "added_oxide_thickness_A": 0.2}, "bulk_crystal": {"method": "The dielectric response of the film's bulk crystal in r²SCAN+rVV10, along the film's normal, at 0 K and in a fixed cell", "program": "our DFT code", "known_error": "Against measurements, the electronic value was 5% too high on average (41 crystals). The static one was a median of 5% off (43), but up to 60% too high where a mode is soft, and over three times too high in rutile.", "pressure_at_this_lattice_GPa": 0.1, "static_permittivity": 7.77, "electronic_permittivity": 4.01}, "structure": {"about": "As relaxed above. The first 56 atoms are the film's.", "cell_in_the_plane_A": [[2.903, 0.0], [0.0, 7.597]], "symbols": "Si N N N Si Si N N Si Si N N N Si Si N N N Si Si N N Si Si N N N Si Si N N N Si Si N N Si Si N N N Si Si N N N Si Si N N Si Si N N N Si Al Al Al Al Al Al Al Al Al Al Al Al Al Al", "positions_A": "0.73 3.17 40.86; 2.18 7.22 41.23; 2.18 2.48 41.34; 0.73 4.81 40.64; 2.18 5.81 40.42; 2.18 0.98 40.36; 0.73 1.51 39.38; 2.18 6.15 38.70; 0.73 6.23 37.80; 0.73 1.64 37.60; 2.18 2.49 37.15; 0.73 4.85 36.76; 0.73 0.08 36.85; 2.18 4.03 36.33; 0.73 7.45 35.13; 2.18 3.82 34.62; 2.18 6.63 34.64; 0.73 1.42 34.41; 2.18 2.24 33.94; 2.18 5.23 33.61; 0.73 5.26 32.65; 2.18 2.43 32.22; 0.73 2.46 31.28; 0.73 5.44 30.93; 2.18 6.27 30.47; 0.73 1.06 30.26; 0.73 3.85 30.25; 2.18 0.25 29.76; 0.73 3.63 28.53; 2.18 7.64 28.05; 2.18 2.82 28.03; 0.73 5.21 27.82; 2.18 6.05 27.37; 2.18 1.42 27.01; 0.73 1.45 26.06; 2.18 6.24 25.65; 0.73 6.27 24.70; 0.73 1.63 24.34; 2.18 2.47 23.89; 0.73 4.86 23.69; 0.73 0.04 23.66; 2.18 4.05 23.19; 0.73 7.43 21.94; 2.18 3.84 21.48; 2.18 6.62 21.44; 0.73 1.42 21.24; 2.18 2.26 20.80; 2.18 5.21 20.43; 0.73 5.23 19.48; 2.18 2.48 19.08; 0.73 2.40 18.14; 0.73 5.34 17.76; 2.18 6.12 17.27; 0.73 0.92 17.29; 0.73 3.74 16.99; 2.18 0.17 16.63; 2.18 0.52 6.00; 0.73 2.42 7.36; 2.18 4.32 8.83; 0.73 2.41 10.22; 2.18 4.21 11.70; 0.73 2.46 13.45; 2.18 3.76 15.58; 2.18 4.32 6.00; 0.73 6.22 7.36; 2.18 0.52 8.83; 0.73 6.21 10.31; 2.18 0.59 11.65; 0.73 5.36 13.72; 2.18 0.10 14.21"}, "notes_on_the_results": {"warnings": ["The electrode's bonds have changed by 0.24 Å rms since it was joined, so it may no longer have the named structure."]}, "run_times": ["structure search with the learned potential PET-MAD and D3 (70 atoms): 190 s on 16 vCPUs (AMD EPYC).", "r²SCAN+rVV10 relaxation of the stack in our DFT code (70 atoms): 156 s on 16 vCPUs (AMD EPYC).", "r²SCAN+rVV10 gating of the stack with frozen ions in our DFT code (70 atoms): 163 s on 16 vCPUs (AMD EPYC).", "r²SCAN+rVV10 gating of the stack with relaxed ions in our DFT code (70 atoms): 822 s on 16 vCPUs (AMD EPYC).", "r²SCAN+rVV10 dielectric response of the bulk crystal in our DFT code (14 atoms): 41 s on 16 vCPUs (AMD EPYC)."]}